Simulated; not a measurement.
{"formula": "Gd5AgS8", "space_group": "I-4", "property": "relaxed structure and formation energy", "method": {"name": "r²SCAN", "program": "dft", "known_error": "On compounds other than oxides and halides in our tests, it missed measured formation enthalpies by 0.06 eV per atom and volumes by 1.6% on average. Its competing phases and elements may have used any of our builds. Put on one zero, their energies agreed within 0.13 meV per atom in nine of ten, but about one magnetic run in fifty ended in another state."}, "notes": ["A learned potential took the relaxation's first steps, and DFT finished it. No distortion of lower symmetry was looked for, except any that an order of spins or orbitals brings, so the crystal may be unstable against one.", "The hull is built from a list of measured and predicted phases of these elements, in the same method. Most of those were relaxed by a learned potential and then loosely by DFT, which in a few left the potential's cell as it was.", "In our tests the cohesive energies of 22 transition metals missed by 0.4 eV per atom on average, and a compound carries its elements' errors in proportion.", "A label such as Gd1 counts that element's sites, in the structure's order.", "Our list of phases has no other structure of this formula, so none was compared.", "The relaxed crystal is itself among the listed phases, one from the Materials Project.", "The gap in r²SCAN is typically 20 to 30% too narrow, by our tests.", "r²SCAN can choose the wrong magnetic order, or give one to a crystal that really has none."], "caution": "Some of these results are doubtful; see the notes after them.", "values": {"formation_energy_eV_per_atom": -2.093, "energy_above_hull_meV_per_atom": 27, "cohesive_energy_eV_per_atom": 5.42, "band_gap_eV": 1.69, "gap_is_direct": false, "least_direct_gap_eV": 2.06, "density_g_per_cm3": 6.43, "volume_Å3_per_atom": 21.23, "magnetic_order": "ferrimagnetic", "kind_of_order_is_decided_in_this_method": false, "net_moment_μB_per_formula_unit": 7.0, "dimensions_of_bonding": 3, "is_polar": false, "nearest_neighbours_Å": {"Gd–S": 2.75, "Ag–S": 2.78}, "neighbours": {"Ag": "8 S (4 at 2.78 and 4 at 3.17 Å)", "Gd1": "8 S (4 at 2.77 and 4 at 3.01 Å)", "Gd2": "8 S at 2.75 to 3.12 Å", "S1": "5 Gd at 2.76 to 3.12 Å and 1 Ag at 2.78 Å", "S2": "5 Gd at 2.75 to 3.11 Å and 1 Ag at 3.17 Å"}, "shortest_distances_of_other_pairs_Å": {"Gd–Gd": 3.86, "Ag–Gd": 3.87}, "lowest_mixture_of_other_formulas": [{"formula": "Gd2S3", "space_group": "Pnma", "share_of_atoms": 0.714, "formation_energy_eV_per_atom": -2.356, "structure_is_from": "the Materials Project"}, {"formula": "GdAgS2", "space_group": "P4_32_12", "share_of_atoms": 0.286, "formation_energy_eV_per_atom": -1.529, "structure_is_from": "the Materials Project"}], "energy_above_that_mixture_meV_per_atom": 27}, "structure": {"cell": {"a": 8.392, "c": 8.44}, "sites": [["Ag", "2a", 0, 0, 0], ["Gd", "2c", 0, 0.5, 0.25], ["Gd", "8g", 0.1345, 0.2521, 0.632], ["S", "8g", 0.0679, 0.3197, 0.949], ["S", "8g", 0.0739, 0.1862, 0.3184]], "relaxed_in": "r²SCAN", "before_relaxation": {"source": "a calculated one from the Materials Project", "space_group": "I-4", "cell": {"a": 8.366, "c": 8.385}, "sites": [["Ag", "2a", 0, 0, 0], ["Gd", "2c", 0, 0.5, 0.25], ["Gd", "8g", 0.1334, 0.2524, 0.631], ["S", "8g", 0.0704, 0.3207, 0.9491], ["S", "8g", 0.0745, 0.184, 0.315]]}}, "notes_on_the_results": {"notes": ["Through its 8 S, Ag shares faces with 8 Gd, edges with 4 Gd, and corners with 8 Gd. Through its 8 S, Gd1 shares faces with 8 Gd, edges with 4 Ag, and corners with 8 Gd. Through its 8 S, Gd2 shares faces with 2 Ag and 6 Gd, edges with 4 Gd, and corners with 2 Ag and 6 Gd.", "The formation energy is relative to fcc Ag, ferromagnetic hcp Gd and orthorhombic S₈.", "The magnetic order is undecided, since most of the net moment is that of Gd spins, alone or in chains or layers, on which the other spins' couplings largely cancel, and no order was obtained that differs only in that these alternate.", "The band gap is indirect, from the zone-boundary point k = (0.5, 0.5, 0) to Γ. Both edges of the gap belong to the majority spin. The least direct gap within one spin lies at the zone-boundary point k = (0.5, 0.5, 0). Here k is in the reciprocal axes of the conventional cell."]}, "run_times": {"relaxation_and_ground_state": ["r²SCAN single point, 10 runs (spin-polarised): from 16 s (14 atoms, 3×3×3 k-mesh, light settings) to 37 s (28 atoms, 16 k-points, light settings) on 4 vCPUs (Intel Xeon), summing to 4.3 min.", "r²SCAN single point, 7 runs (spin-polarised): from 18 s (28 atoms, 16 k-points, light settings) to 87 s (28 atoms, 108 k-points) on 16 vCPUs (Intel Xeon), summing to 4.2 min.", "r²SCAN relaxation (14 atoms, 32 k-points, spin-polarised, 5 steps): 10 s on 16 vCPUs (AMD EPYC).", "r²SCAN single point with band energies, 2 runs (14 atoms, 6×6×6 k-mesh, spin-polarised): 49 s (bands at 15 k-points) and 89 s (bands at 76 k-points) on 16 vCPUs (Intel Xeon).", "Together these used 2.1 vCPU-hours."]}}